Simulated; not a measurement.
{"formula": "Zr6CoZn5", "space_group": "Immm", "property": "Bader charges", "method": {"name": "r²SCAN, with Bader's analysis of the density", "program": "our DFT code", "known_error": "In our tests on over 100 crystals, our DFT code's and VASP's mean charges of an element differed by 0.01 e in the median, and by about 0.3 e at most, in perchlorates, where our DFT code's match a calculation with all the electrons."}, "notes": ["A Bader charge is not an oxidation state: in a salt it's usually smaller, and in an alloy it also counts how the atoms share the space.", "Our own script averages the atoms' charges, and gives any maximum of the density on a bond between two like atoms of a non-metal or metalloid to those atoms.", "Electrons between the atoms, as in an electride, count as an atom's unless the density has a maximum there.", "The remaining notes are on the crystal's structure and ground state.", "r²SCAN puts the magnetic metals Cr, Fe and Co too low in energy beside many of their compounds, so one that has been made can seem unstable, most of all where that element is among its competing phases.", "r²SCAN can give a metal moments that are too large, or that the real one lacks, and can choose the wrong order."], "values": {"mean_charges_e": {"Zr": 1.14, "Co": -1.27, "Zn": -1.11}, "mean_basin_volumes_Å3": {"Zr": 16.5, "Co": 19.6, "Zn": 19.7}}, "structure": {"cell": {"a": 4.677, "b": 6.625, "c": 14.022}, "sites": [["Zr", "4g", 0, 0.2441, 0], ["Zr", "8l", 0, 0.2533, 0.3359], ["Co", "2b", 0, 0.5, 0.5], ["Zn", "2c", 0.5, 0.5, 0], ["Zn", "4i", 0, 0, 0.1684], ["Zn", "4j", 0.5, 0, 0.3333]], "relaxed_in": "r²SCAN", "starting_structure": "a calculated one from the Alexandria database"}, "ground_state": {"method": "r²SCAN", "program": "our DFT code", "energy_above_hull_meV_per_atom": 14, "magnetic_order": "antiferromagnetic"}, "run_times": {"this_property": ["Our DFT code, r²SCAN single point with Bader charges (24 atoms, 216 k-points, spin-polarised): 2.0 min on 16 vCPUs (AMD EPYC)."]}}